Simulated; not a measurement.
{"formula": "Co3Nb(PO4)4", "space_group": "Pm", "property": "band gap", "method": {"name": "HSE06, without phonons or spin–orbit coupling", "program": "dft", "known_error": "In our tests on 44 magnetic insulators of 3d metals, HSE06 missed the measured gap, mostly an edge of absorption, by 0.7 eV on average, and was usually too wide."}, "notes": ["Whether the gap is direct is judged in the zone of the magnetic cell, which is twice as large as the crystal's primitive cell and folds its bands.", "The remaining notes are on the crystal's structure and ground state.", "r²SCAN+U can choose the wrong magnetic order, or give one to a crystal that really has none."], "values": {"band_gap_eV": 1.82, "gap_type": "direct", "least_direct_gap_eV": 1.82, "sizes_of_the_largest_moments_within_atomic_spheres_μB": {"Co": 3.05, "O": 0.16}}, "structure": {"cell": {"a": 4.913, "b": 5.899, "c": 9.845, "beta": 90.84}, "sites": [["Co", "1a", 0, 0, 0], ["Co", "1a", 0.3856, 0, 0.4825], ["Co", "1b", 0.5191, 0.5, 0.0327], ["Nb", "1b", 0.9048, 0.5, 0.546], ["P", "1a", 0.566, 0, 0.1675], ["P", "1a", 0.8789, 0, 0.6797], ["P", "1b", 0.0536, 0.5, 0.8686], ["P", "1b", 0.319, 0.5, 0.355], ["O", "1a", 0.1777, 0, 0.6517], ["O", "1a", 0.257, 0, 0.1382], ["O", "1a", 0.6046, 0, 0.3209], ["O", "1a", 0.7989, 0, 0.8259], ["O", "1b", 0.1141, 0.5, 0.7065], ["O", "1b", 0.2914, 0.5, 0.2066], ["O", "1b", 0.6156, 0.5, 0.4074], ["O", "1b", 0.7493, 0.5, 0.8704], ["O", "2c", 0.1662, 0.3026, 0.4314], ["O", "2c", 0.1969, 0.2921, 0.9287], ["O", "2c", 0.7112, 0.2025, 0.0985], ["O", "2c", 0.7366, 0.207, 0.6016]], "relaxed_in": "r²SCAN+U (U = 2.3 eV on Co)", "starting_structure": "a calculated one from the Alexandria database"}, "ground_state": {"method": "r²SCAN+U", "program": "dft", "energy_above_hull_meV_per_atom": 75, "band_gap_eV": 0.88, "magnetic_order": "antiferromagnetic", "kind_of_order_is_decided_in_this_method": false}, "run_times": {"this_property": ["HSE06 single point with band energies (48 atoms, 18 k-points, bands at 6 k-points, spin-polarised): 3.3 min on 32 vCPUs (AMD EPYC)."]}}